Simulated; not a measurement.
{"formula": "Sc2MgAu4Sn", "space_group": "R-3m", "property": "Mössbauer parameters", "of": {"nucleus": "119Sn"}, "method": {"name": "r²SCAN", "program": "dft", "known_error": "In our tests its isomer shifts missed 27 measured ones by 0.12 mm/s on average, and its splittings were typically a quarter off, and too large for tin(II)."}, "notes": ["The parameters are for atoms at rest. Velocities are for the γ ray of 23.87 keV. The splitting has the sign of eQVzz, for the excited level's tabulated quadrupole moment Q of −132 mb (Stone, IAEA, INDC(NDS)-0833, 2021).", "The isomer shift is against CaSnO₃ or SnO₂, from the density at the nucleus by a straight line that is fitted to the measured shifts of 27 sites. How well it ranks similar crystals hasn't been tested.", "Spin–orbit coupling is left out, which can move the gradients at and beside Au and Sn. In our tests it moved some heavy elements' by next to nothing, and Bi's in Bi₂Se₃ by over half."], "values": {"sites": {"Sn": {"isomer_shift_mm_per_s": 1.84, "quadrupole_splitting_mm_per_s": -0.24, "Vzz_1e21_V_per_m2": 2.87, "asymmetry": 0, "Vzz_axis": "along c (towards a neighbouring Au)"}}}, "structure": {"cell": {"a": 4.727, "c": 23.521}, "sites": [["Sc", "6c", 0, 0, 0.2471], ["Mg", "3a", 0, 0, 0], ["Au", "6c", 0, 0, 0.1172], ["Au", "6c", 0, 0, 0.3669], ["Sn", "3b", 0, 0, 0.5]], "relaxed_in": "r²SCAN", "starting_structure": "a calculated one from the Alexandria database"}, "ground_state": {"method": "r²SCAN", "program": "dft", "energy_above_hull_meV_per_atom": 88, "magnetic_order": "none"}, "notes_on_the_results": {"notes": ["By Löwdin's projections, Sn's valence shell holds 1.57 s and 3.35 p electrons, of which the p orbital along the axis of Vzz holds 1.10 electrons, and the two across it 1.12 each on average. These counts move charge from anions to cations, so they compare only between sites with like neighbours, and to about 0.03 electron. In our tests an imbalance of under 0.2 electron followed the gradient poorly. In a few test crystals an s electron was worth about +3.6 mm/s of shift, and a p electron −0.4."]}, "run_times": {"this_property": ["r²SCAN single point with electric field gradients, 2 runs (8 atoms): 11 s (1,372 k-points) and 13 s (2,916 k-points) on 16 vCPUs (AMD EPYC).", "r²SCAN single point (8 atoms, 784 k-points): 28 s on 4 vCPUs (AMD EPYC).", "Together these used 8.3 vCPU-minutes."]}}